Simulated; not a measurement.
{"formula": "C14H10BrN3O3", "space_group": "P1", "property": "spin–orbit splittings at the band edges", "method": {"name": "r²SCAN with spin–orbit coupling", "program": "dft", "known_error": "In our tests on 11 semiconductors with no atom heavier than tellurium, r²SCAN's split-off energies were typically 5% under the measured ones (in Carrier and Wei, arXiv:cond-mat/0403409), while its gaps are usually too narrow, and its spin splittings have had only one test against measurement (Sakano et al., arXiv:1205.3005)."}, "notes": ["The bands, and so the gap, were made self-consistent with spin–orbit coupling, with no atom moved.", "Coordinates of k are in the reciprocal axes of the conventional cell.", "The remaining notes are on the crystal's structure and ground state.", "In a crystal of molecules, the gap in r²SCAN+rVV10 was typically 35 to 45% narrower than by G₀W₀ in our tests."], "structure": {"cell": {"a": 4.822, "b": 6.566, "c": 10.397, "alpha": 94.95, "beta": 95.1, "gamma": 95.14}, "sites": [["C", "1a", 0, 0, 0], ["C", "1a", 0.0092, 0.2731, 0.1806], ["C", "1a", 0.0158, 0.2292, 0.6005], ["C", "1a", 0.0668, 0.9699, 0.4278], ["C", "1a", 0.1483, 0.1617, 0.4932], ["C", "1a", 0.5507, 0.7734, 0.0897], ["C", "1a", 0.6537, 0.9638, 0.1523], ["C", "1a", 0.6734, 0.701, 0.9812], ["C", "1a", 0.7262, 0.909, 0.5766], ["C", "1a", 0.7583, 0.6468, 0.3855], ["C", "1a", 0.8058, 0.1012, 0.6426], ["C", "1a", 0.8513, 0.8379, 0.4664], ["C", "1a", 0.8791, 0.078, 0.1087], ["C", "1a", 0.8962, 0.8118, 0.9346], ["H", "1a", 0.0781, 0.3801, 0.6506], ["H", "1a", 0.1614, 0.9191, 0.3414], ["H", "1a", 0.1773, 0.0878, 0.9675], ["H", "1a", 0.3123, 0.2617, 0.4596], ["H", "1a", 0.3805, 0.6817, 0.125], ["H", "1a", 0.5366, 0.591, 0.3743], ["H", "1a", 0.5612, 0.0211, 0.2378], ["H", "1a", 0.6211, 0.3507, 0.2286], ["H", "1a", 0.7032, 0.1467, 0.7272], ["H", "1a", 0.9909, 0.7519, 0.8503], ["O", "1a", 0.2609, 0.3272, 0.1827], ["O", "1a", 0.3764, 0.8586, 0.7121], ["O", "1a", 0.4741, 0.5968, 0.5894], ["N", "1a", 0.5103, 0.7798, 0.6294], ["N", "1a", 0.8338, 0.385, 0.246], ["N", "1a", 0.9394, 0.5544, 0.3251], ["Br", "1a", 0.5299, 0.4428, 0.8939]], "relaxed_in": "r²SCAN+rVV10", "starting_structure": "a measured one from the Crystallography Open Database"}, "values": {"r²SCAN_gap_without_the_coupling_eV": 2.26, "r²SCAN_gap_with_the_coupling_eV": 2.26, "valence_top_at": "Γ", "conduction_bottom_at": "zone-boundary point k = (−0.5, 0.5, 0.5)", "valence_spin_splitting_meV": 0, "valence_spin_splitting_coefficient_α_eV_Å": "under 0.05", "conduction_spin_splitting_meV": 0, "conduction_spin_splitting_coefficient_α_eV_Å": "under 0.05"}, "ground_state": {"method": "r²SCAN+rVV10", "program": "dft", "energy_above_hull_meV_per_atom": 401, "magnetic_order": "none"}, "notes_on_the_results": {"notes": ["Without the coupling, neither edge is a threefold level that lies clear of the other bands, so no split-off energy is given.", "Spins at the valence edge: the band's two branches lie within 1 meV of each other. Near Γ they have no splitting that is linear in k, or one with a coefficient under 0.05 eV Å. The fit gives about 0.021, which is too small to be resolved here.", "Spins at the conduction edge: the band's two branches lie within 1 meV of each other. Near the zone-boundary point k = (−0.5, 0.5, 0.5) they have no splitting that is linear in k, or one with a coefficient under 0.05 eV Å. The fit gives about 0.005, which is too small to be resolved here.", "The remaining notes are on the crystal's structure and ground state.", "Its volume ends 7% smaller than in the measured structure from which it began. The calculation leaves out thermal and zero-point expansion."]}, "run_times": {"this_property": ["r²SCAN single point, 2 runs (31 atoms): 7 s (30 k-points) and 18 s (120 k-points) on 16 vCPUs (AMD EPYC).", "r²SCAN single point with band energies, 3 runs (31 atoms, 30 k-points): from 7 s (bands at 15 k-points) to 24 s (bands at 140 k-points) on 16 vCPUs (AMD EPYC), summing to 42 s.", "r²SCAN+SOC single point with band energies (31 atoms, 30 k-points, with a search for the band edges over many further k-points): 55 s on 16 vCPUs (AMD EPYC).", "Together these used 33 vCPU-minutes."]}}